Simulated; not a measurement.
{"formula": "Rb2NaScCl6", "space_group": "Fm-3m", "property": "spin–orbit splittings at the band edges", "method": {"name": "r²SCAN with spin–orbit coupling", "program": "dft", "known_error": "In our tests on 11 semiconductors with no atom heavier than tellurium, r²SCAN's split-off energies were typically 5% under the measured ones (in Carrier and Wei, arXiv:cond-mat/0403409), while its gaps are usually too narrow, and its spin splittings have had only one test against measurement (Sakano et al., arXiv:1205.3005)."}, "notes": ["The bands, and so the gap, were made self-consistent with spin–orbit coupling, with no atom moved.", "The crystal has an inversion, which with time reversal keeps every level twofold, so no band's spins are split.", "The remaining notes are on the crystal's structure and ground state.", "The gap of a halide in r²SCAN+rVV10 is typically 25 to 35% too narrow, by our tests."], "structure": {"cell": {"a": 10.275}, "sites": [["Rb", "8c", 0.25, 0.25, 0.25], ["Na", "4a", 0, 0, 0], ["Sc", "4b", 0.5, 0.5, 0.5], ["Cl", "24e", 0.2595, 0, 0]], "relaxed_in": "r²SCAN+rVV10", "starting_structure": "a calculated one from the Materials Project"}, "values": {"r²SCAN_gap_without_the_coupling_eV": 4.4, "r²SCAN_gap_with_the_coupling_eV": 4.38, "valence_top_at": "Γ", "conduction_bottom_at": "Γ", "valence_split_off_energy_eV": 0.065, "valence_spin_splitting_meV": 0, "valence_spin_splitting_coefficient_α_eV_Å": 0, "conduction_split_off_energy_eV": 0.02, "conduction_spin_splitting_meV": 0, "conduction_spin_splitting_coefficient_α_eV_Å": 0}, "ground_state": {"method": "r²SCAN+rVV10", "program": "dft", "energy_above_hull_meV_per_atom": 0, "magnetic_order": "none"}, "notes_on_the_results": {"notes": ["Without the coupling, the valence edge at Γ is a threefold level. With it, the edge there is fourfold, counting spins, and a twofold level lies 65 meV lower, which is the split-off energy.", "Without the coupling, the conduction edge at Γ is a threefold level. With it, the edge there is fourfold, counting spins, and a twofold level lies 20 meV higher, which is the split-off energy."]}, "run_times": {"this_property": ["r²SCAN single point, 2 runs (10 atoms): 7 s (4×4×4 k-mesh) and 11 s (5×5×5 k-mesh) on 4 vCPUs (Intel Xeon).", "r²SCAN single point with band energies, 2 runs (10 atoms, 4×4×4 k-mesh): 10 s (bands at 2 k-points) and 12 s (bands at 20 k-points) on 4 vCPUs (Intel Xeon).", "r²SCAN+SOC single point with band energies (10 atoms, 4×4×4 k-mesh, with a search for the band edges over many further k-points): 6 s on 16 vCPUs (Intel Xeon).", "Together these used 4.3 vCPU-minutes."]}}